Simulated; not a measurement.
{"film": "amorphous InGaZnO₄", "guest": "Ag", "charge": "+1", "method": "Plane-wave PAW DFT in our DFT code, at Γ, in fixed periodic cells with one added atom of the guest. Many starts were proposed by a learned potential, and r²SCAN found every structure here, with a cutoff of 330 eV, coarse grids and a held total spin. Energies are single points at those structures, with a free spin and the program's search for lower electronic states, in r²SCAN, r²SCAN+rVV10 and PBEsol at 570 eV, and in HSE06 and DD-PBE0 at 510 eV. (The cutoffs are smooth, and the program's warnings quote their upper ends, 10% higher.) Another method may prefer another site, spin or path than r²SCAN's. DD-PBE0 is PBE0 with 1/ε∞ of exact exchange, here 0.25. A full shell with a wide gap was tested for a magnetic state only in r²SCAN. There is no spin–orbit coupling, and no thermal or zero-point term. A cell's highest filled and lowest empty Kohn–Sham levels are given where they lie at the guest, shifted for its images, which can put them outside the gap.", "cells": "The film is modelled by 6 periodic cells, with no surface, which were chosen from 8 for a low energy and a wide gap. First the learned potential PET-MAD-S 1.6 quenched them from the melt at a median rate of about 60 K/ps, with springs to keep hot anions from pairing. r²SCAN, in an earlier build of our DFT code, then aged each by keeping whichever of over 100 local disturbances lowered it, and r²SCAN+rVV10 relaxed it to zero stress. This record uses 3 of them.", "check_against_measurements": "This film and charge haven't been checked. In the method's main check, which it missed, singly charged ions' barriers in SiO₂ and As₂Se₃ were about a quarter too low. Six looser comparisons were from 56% too low to 31% too high, and four disputed or doubtful measurements were missed by factors of 2 to 9.", "known_errors": "Cells' barriers scatter by a median 21% of their mean. A missed chain leaves a barrier too high, and a missed site too low. Searched twice as hard from another seed, 11 barriers under 2.8 eV moved by a mean of 7% (37% at worst). Higher ones are usually too high: 11 moved by a mean of 12% (39% at worst), mostly downwards. The RPA, at r²SCAN's structures, differed from 113 full shells' barriers by a mean of 4%, and VASP's r²SCAN from 14 barriers by 1%. In cells four times as large, 9 barriers at charge +1 moved by a mean of 1.4%, and 3 other saddles weren't found again. Real films have rarer and deeper traps, and other defects, than a few small cells do.", "film_alone": {"atoms_in_a_cell": {"Ga": 15, "In": 15, "O": 60, "Zn": 15}, "density_g_per_cm3": 6.12, "r²SCAN_permittivity_at_Γ_as_a_median_of_three_cells": {"static": 12.6, "optical": 3.97}, "gap_at_Γ_eV": {"r²SCAN": 1.51, "r²SCAN+rVV10": 1.47, "PBEsol": 0.96, "HSE06": 2.66, "DD-PBE0": 3.38}}, "definitions": "A cell's barrier is the highest top on the lowest chain of hops found that takes the guest from its lowest site to a site at least 10 Å away, and counts from the lowest site. The search, in r²SCAN, pulled the guest from the low sites in many directions, ran elastic bands between some of them, converged the saddles that mattered, and relaxed to both sides of each. The other methods were run only at the first site and r²SCAN's one or two highest tops, so they can miss their own highest. It's that atom's own barrier, with no field and no other defect. The charge is the whole cell's, and the barrier has no correction for its images. The film's strain energy is that of its atoms as they stand, with the guest taken away, over the untouched film. Its lasting change compares the last site with the first, each emptied and relaxed. Two of the film's atoms count as bonded up to 0.33 Å over their covalent radii's sum, unless both are Si, Ge, B or P and they share two or more N, O or C neighbours. A bond is listed as broken or made only if their distance also changes by over 0.5 Å, and a metal's contacts with metals, Si or Ge aren't listed.", "this_charge's_mean_energy_over_the_stablest_at_mid-gap_eV": {"r²SCAN": 0.0, "HSE06": 0.0}, "methods_spread_percent_of_r²SCAN's": 11, "methods_agree_on_the_cells'_order": true, "rates": {"about": "log₁₀ of the rate a second of such a move, from each method's mean barrier, with an assumed prefactor of 10¹³ a second, no field, and the film and the charge unchanged. An error of 0.2 eV is 1.5 powers of ten at 400 °C.", "100 °C": {"r²SCAN": -14.4, "r²SCAN+rVV10": -14.4, "PBEsol": -12.3, "HSE06": -15.1, "DD-PBE0": -15.2, "r²SCAN's_slowest_and_fastest_cells": [-17.3, -8.8]}, "400 °C": {"r²SCAN": -2.2, "r²SCAN+rVV10": -2.2, "PBEsol": -1.0, "HSE06": -2.6, "DD-PBE0": -2.6, "r²SCAN's_slowest_and_fastest_cells": [-3.8, 0.9]}}, "by_cell": {"cell 1": {"search": "3 paths that a learned potential proposed, 243 pulls and 8 bands met 88 sites and 34 converged saddles, in 7,304 force calls, of which the last 3,876 gained little or nothing.", "r²SCAN": {"lowest_site": {"film's_bonds_changed": {"broken": {"In–O": 2, "Zn–O": 1}, "made": {"In–O": 2, "Zn–O": 1}}, "neighbours_Å": "O 2.30, O 2.40, O 2.48, O 2.65, In 2.82", "guest's_Bader_charge_e": 0.62, "cell's_moment_μB": 0, "highest_filled_level": {"over_the_film's_valence_edge_eV": 0.25, "share_on_the_guest": 0.35}, "film's_strain_energy_eV": 1.05, "atoms_within_3.6_Å_of_the_guest_xyz": "O 1.61 -0.43 1.59; O 1.15 -1.84 -1.05; O 1.21 1.44 -1.62; O -1.96 0.51 1.71; O -2.65 -0.36 -0.73; In -0.50 2.17 1.73; Ga -2.56 -1.12 1.00; O -1.68 2.52 0.01; O -1.33 -2.28 1.65; O 1.44 2.70 0.84; In 2.23 -0.33 -2.32; In 2.60 -1.92 0.59; Zn 2.40 1.25 1.95; Ga -3.12 1.41 -0.22; Ga 0.22 -2.66 -2.40"}, "highest_top": {"distance_from_the_lowest_site_Å": 10.6, "film's_bonds_changed_since_then": {"broken": {"In–O": 2, "Zn–O": 3}, "made": {"In–O": 2, "Zn–O": 1}}, "neighbours_Å": "O 2.25, O 2.31, O 2.48, Zn 2.52, Zn 2.59, O 2.63, O 2.64", "guest's_Bader_charge_e": 0.58, "cell's_moment_μB": 0, "highest_filled_level": {"over_the_film's_valence_edge_eV": 0.15, "share_on_the_guest": 0.32}, "film's_strain_energy_eV": 1.79, "atoms_within_3.6_Å_of_the_guest_xyz": "O 0.71 1.67 -1.34; O -1.97 -0.22 -1.19; O -0.80 -2.23 0.75; Zn 0.08 1.92 1.62; Zn 1.17 -2.31 0.15; O -0.48 0.09 2.59; O 1.86 1.19 1.45; O 1.27 -1.74 -1.74; Zn 1.24 0.21 -2.49; Ga -1.88 -1.99 -0.84; O -1.93 1.81 1.10; Ga -2.78 1.27 -0.52; Ga 1.33 -0.41 2.80; O 2.20 -1.61 1.61; In 2.56 2.23 -0.48; O 3.22 0.18 -1.22"}, "hops": [{"top_eV": 1.34, "neighbours_at_the_top_Å": "O 2.16, O 2.20, O 2.34, O 2.52, In 2.66, In 2.71, In 2.78", "next_site_eV": 0.41, "neighbours_there_Å": "O 2.19, O 2.43, O 2.44, Zn 2.50, O 2.65, O 2.67, In 2.94", "guest_moves_Å": 2.8, "film's_largest_move_Å": 1.7, "lesser_sites_passed": 1}, {"top_eV": 1.25, "neighbours_at_the_top_Å": "O 2.16, O 2.18, O 2.41, Zn 2.46, O 2.46, In 2.56", "next_site_eV": 0.53, "neighbours_there_Å": "O 2.13, O 2.18, O 2.30, Ga 2.58, O 2.62, In 2.72", "guest_moves_Å": 5.2, "film's_largest_move_Å": 0.4, "lesser_sites_passed": 1}, {"top_eV": 1.0, "top_is": "the highest point of a pull or a band, as no saddle converged", "neighbours_at_the_top_Å": "O 2.16, O 2.29, O 2.33, O 2.44, O 2.44, Ga 2.54, Zn 2.57", "next_site_eV": 0.46, "neighbours_there_Å": "O 2.13, O 2.19, O 2.30, Ga 2.54, O 2.55, In 2.75", "guest_moves_Å": 0.1, "film's_largest_move_Å": 0.7}, {"top_eV": 1.55, "neighbours_at_the_top_Å": "O 2.27, O 2.34, O 2.38, O 2.44, O 2.47, Zn 2.49, In 2.74, In 2.97", "next_site_eV": 0.62, "neighbours_there_Å": "O 2.26, O 2.31, O 2.34, O 2.42, Zn 2.64, O 2.68", "guest_moves_Å": 4.3, "film's_largest_move_Å": 1.4, "lesser_sites_passed": 3}, {"top_eV": 1.37, "neighbours_at_the_top_Å": "O 2.11, O 2.25, O 2.25, Zn 2.62", "next_site_eV": 1.06, "neighbours_there_Å": "O 2.13, O 2.15, O 2.28, Zn 2.49, O 2.70", "guest_moves_Å": 2.9, "film's_largest_move_Å": 2.1, "lesser_sites_passed": 4}, {"top_eV": 1.62, "neighbours_at_the_top_Å": "O 2.25, O 2.31, O 2.48, Zn 2.52, Zn 2.59, O 2.63, O 2.64", "next_site_eV": 1.26, "neighbours_there_Å": "O 2.33, O 2.40, O 2.40, O 2.41, Zn 2.54, O 2.59, Zn 2.60, O 2.62, Zn 2.63", "guest_moves_Å": 2.0, "film's_largest_move_Å": 2.0, "lesser_sites_passed": 1}], "film's_bonds_changed_at_the_end": {"broken": {"In–O": 2, "Zn–O": 1}, "made": {"In–O": 2, "Zn–O": 1}}, "lasting_change_in_the_film_eV": -0.33}}, "cell 2": {"search": "5 paths that a learned potential proposed, 494 pulls and 17 bands met 200 sites and 64 converged saddles, in 21,677 force calls, of which the last 4,070 gained little or nothing. It had gone on from a lower site that was found after it first ended.", "r²SCAN": {"lowest_site": {"film's_bonds_changed": {"broken": {"Ga–O": 2, "In–O": 6, "Zn–O": 7}, "made": {"Ga–O": 2, "In–O": 9, "Zn–O": 5}}, "neighbours_Å": "O 2.23, O 2.33, O 2.36, O 2.38", "guest's_Bader_charge_e": 0.61, "cell's_moment_μB": 0, "highest_filled_level": {"over_the_film's_valence_edge_eV": 0.44, "share_on_the_guest": 0.48}, "film's_strain_energy_eV": 0.32, "atoms_within_3.6_Å_of_the_guest_xyz": "O 0.39 -2.11 0.60; O -1.06 1.85 -0.93; O -1.31 1.12 1.61; O 2.27 0.68 0.15; Zn -1.91 0.43 -1.99; O 1.46 0.44 -2.49; O -0.93 -1.24 -2.51; O -2.73 -1.15 -0.43; In -1.13 -2.61 -0.94; O 1.06 0.08 2.90; Ga 2.51 -0.05 1.80; Ga 0.08 1.64 2.69; In 0.49 2.34 -2.28; Ga -1.90 2.67 0.59; In 3.19 -0.34 -1.51; Ga 0.61 -0.89 -3.38"}, "highest_top": {"distance_from_the_lowest_site_Å": 8.1, "film's_bonds_changed_since_then": {"broken": {"Ga–O": 3, "In–O": 2, "Zn–O": 2}, "made": {"Ga–O": 3, "In–O": 3, "Zn–O": 3}}, "neighbours_Å": "O 2.27, O 2.29, O 2.36, O 2.48, Ga 2.53, O 2.71, Ga 3.10", "guest's_Bader_charge_e": 0.6, "cell's_moment_μB": 0, "highest_filled_level": {"over_the_film's_valence_edge_eV": 0.46, "share_on_the_guest": 0.39}, "film's_strain_energy_eV": 1.78, "atoms_within_3.6_Å_of_the_guest_xyz": "O -0.63 -2.04 0.77; O 1.87 -1.31 0.20; O -1.48 1.15 -1.43; O 0.97 2.29 0.03; Ga -0.84 2.37 -0.19; O 1.37 -0.02 -2.34; In 0.45 -2.68 -0.92; O -1.41 2.05 1.55; In 1.07 -1.98 2.10; O -2.74 -0.42 1.37; Ga -1.61 0.53 2.59; O -0.16 -0.46 3.12; In 3.11 -0.05 -0.84; In -0.29 1.01 -3.16; Ga -2.41 -2.18 1.03"}, "hops": [{"top_eV": 1.17, "neighbours_at_the_top_Å": "O 2.14, O 2.15, O 2.56, Zn 2.70, Ga 3.04", "next_site_eV": 0.73, "neighbours_there_Å": "O 2.34, O 2.40, O 2.45, O 2.46, O 2.46, O 2.64, Zn 2.75", "guest_moves_Å": 5.3, "film's_largest_move_Å": 1.4, "lesser_sites_passed": 5}, {"top_eV": 1.35, "top_is": "a site with next to no barrier beside it", "neighbours_at_the_top_Å": "O 2.08, O 2.12, O 2.26, In 2.69", "next_site_eV": 0.59, "neighbours_there_Å": "O 2.27, O 2.29, O 2.39, O 2.58, O 2.61, Zn 2.63", "guest_moves_Å": 0.2, "film's_largest_move_Å": 0.9, "lesser_sites_passed": 1}, {"top_eV": 1.4, "top_is": "the highest point of a pull or a band, as no saddle converged", "neighbours_at_the_top_Å": "O 2.09, O 2.21, O 2.32, Zn 2.54, O 2.69", "next_site_eV": 0.31, "neighbours_there_Å": "O 2.30, O 2.39, O 2.44, O 2.44, O 2.50", "guest_moves_Å": 0.3, "film's_largest_move_Å": 0.9}, {"top_eV": 0.64, "neighbours_at_the_top_Å": "O 2.27, O 2.33, O 2.42, O 2.47, Zn 2.64, O 2.67", "next_site_eV": 0.35, "neighbours_there_Å": "O 2.25, O 2.31, O 2.46, O 2.57, O 2.61, Zn 2.63", "guest_moves_Å": 0.5, "film's_largest_move_Å": 1.1}, {"top_eV": 1.19, "neighbours_at_the_top_Å": "O 2.20, O 2.21, O 2.38, In 2.92", "next_site_eV": 0.17, "neighbours_there_Å": "O 2.22, O 2.39, O 2.42, O 2.49, Zn 2.66, O 2.68", "guest_moves_Å": 0.2, "film's_largest_move_Å": 1.4, "lesser_sites_passed": 2}, {"neighbours_at_the_top_Å": "O 2.27, O 2.29, O 2.36, O 2.48, Ga 2.53, O 2.71, Ga 3.10", "next_site_eV": 0.21, "neighbours_there_Å": "O 2.20, O 2.20, O 2.50, O 2.60", "guest_moves_Å": 5.1, "film's_largest_move_Å": 1.0, "lesser_sites_passed": 3}], "film's_bonds_changed_at_the_end": {"broken": {"Ga–O": 4, "In–O": 3, "Zn–O": 4}, "made": {"Ga–O": 3, "In–O": 3, "Zn–O": 6}}, "lasting_change_in_the_film_eV": -0.37}}, "cell 3": {"search": "5 paths that a learned potential proposed, 190 pulls and 18 bands met 77 sites and 22 converged saddles, in 7,115 force calls, of which the last 3,616 gained little or nothing.", "r²SCAN": {"lowest_site": {"film's_bonds_changed": {"broken": {"Ga–O": 1}}, "neighbours_Å": "O 2.17, O 2.17, O 2.66, Zn 2.83", "guest's_Bader_charge_e": 0.58, "cell's_moment_μB": 0, "highest_filled_level": {"over_the_film's_valence_edge_eV": -0.03, "share_on_the_guest": 0.41}, "film's_strain_energy_eV": 0.61, "atoms_within_3.6_Å_of_the_guest_xyz": "O 0.97 1.89 -0.46; O -1.04 -1.69 0.88; O 2.49 -0.60 -0.69; O -2.40 0.22 1.32; Zn -0.85 -1.30 -2.37; O 0.05 1.04 2.72; O 0.69 -0.17 -2.92; Zn 0.93 1.74 -2.41; In 0.32 2.75 1.43; In -1.19 -0.66 2.86; Ga -2.91 -1.24 0.21; O 2.13 -0.82 2.25; Ga 2.61 -1.74 0.73; Zn 2.81 1.65 0.13; Ga -0.22 -3.25 0.39; O -0.36 -3.08 -1.46; O -2.57 -1.70 -1.59; Ga 2.27 -1.05 -2.46; O -1.29 3.33 0.25"}, "highest_top": {"distance_from_the_lowest_site_Å": 2.0, "film's_bonds_changed_since_then": {"broken": {"Ga–O": 1, "In–O": 1, "Zn–O": 1}, "made": {"Ga–O": 1, "Zn–O": 1}}, "neighbours_Å": "O 2.19, O 2.23, O 2.26, Zn 2.40, O 2.48, O 2.66, In 2.80", "guest's_Bader_charge_e": 0.59, "cell's_moment_μB": 0, "highest_filled_level": {"over_the_film's_valence_edge_eV": 0.4, "share_on_the_guest": 0.39}, "film's_strain_energy_eV": 2.31, "atoms_within_3.6_Å_of_the_guest_xyz": "O -0.26 -1.79 1.22; O 1.06 1.21 1.55; O 0.38 -1.57 -1.58; Zn 0.99 1.85 -1.16; O -0.88 1.84 -1.41; O -1.55 0.63 2.07; Ga 0.72 -2.63 -0.12; In -1.72 2.12 0.60; O 2.73 0.98 -1.24; Ga 0.38 0.60 3.11; Zn 3.29 -0.76 -0.43; O 2.54 -2.47 0.14"}, "hops": [{"neighbours_at_the_top_Å": "O 2.19, O 2.23, O 2.26, Zn 2.40, O 2.48, O 2.66, In 2.80", "next_site_eV": 1.14, "neighbours_there_Å": "O 2.23, O 2.31, O 2.36, Ga 2.62, O 2.66, Zn 2.75, In 2.90", "guest_moves_Å": 4.6, "film's_largest_move_Å": 0.7, "lesser_sites_passed": 2}, {"top_eV": 1.94, "neighbours_at_the_top_Å": "O 2.11, O 2.15, In 2.52, O 2.53", "next_site_eV": 1.39, "neighbours_there_Å": "O 2.30, O 2.36, O 2.42, O 2.44, O 2.46, O 2.67, In 2.71, In 2.87", "guest_moves_Å": 4.2, "film's_largest_move_Å": 1.0, "lesser_sites_passed": 3}, {"top_eV": 2.03, "neighbours_at_the_top_Å": "O 2.06, O 2.22, O 2.33, O 2.46, Zn 2.63", "next_site_eV": 1.87, "neighbours_there_Å": "O 2.05, O 2.08, O 2.53, O 2.58", "guest_moves_Å": 2.7, "film's_largest_move_Å": 1.5, "lesser_sites_passed": 2}, {"top_eV": 2.13, "neighbours_at_the_top_Å": "O 2.10, O 2.16, Zn 2.54", "next_site_eV": 1.64, "guest_moves_Å": 2.4, "film's_largest_move_Å": 1.4, "lesser_sites_passed": 2}], "film's_bonds_changed_at_the_end": {"broken": {"Ga–O": 1, "Zn–O": 1}, "made": {"Ga–O": 2, "Zn–O": 1}}, "lasting_change_in_the_film_eV": 0.19}}}, "run_times": ["further relaxations at one charge, in r²SCAN at the searches' cutoff, in our DFT code, 3 runs (106 atoms): 67 to 81 s each on one H100.", "a stretch of the search for hops, in r²SCAN at the searches' cutoff, in our DFT code, 7 runs (106 atoms): 342 to 1,259 s each on one H100.", "searches for saddles and their ends with a learned potential, and not DFT, 6 runs (106 atoms): 145 to 428 s each on one shared H100.", "saddles from proposed paths, in r²SCAN at the searches' cutoff, in our DFT code, 3 runs (106 atoms): 73 to 148 s each on one H100.", "single points in r²SCAN, with the search for lower states, in our DFT code, 13 runs (105 to 106 atoms): 45 to 534 s each on 8 vCPUs (AMD EPYC 9755).", "single points in r²SCAN, then r²SCAN+rVV10, then PBEsol, with the search for lower states, in our DFT code, 8 runs (106 atoms): 149 to 238 s each on 8 vCPUs (AMD EPYC 9755).", "single points in HSE06, then DD-PBE0, with the search for lower states, in our DFT code, 8 runs (106 atoms): 30 to 41 s each on one H100.", "relaxations of the film with the guest taken out, in r²SCAN at the searches' cutoff, in our DFT code, 4 runs (105 atoms): 195 to 299 s each on 4 vCPUs (AMD EPYC 9755)."]}